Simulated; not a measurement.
{"formula": "Cs5PtSb2", "space_group": "R-3m", "property": "plasma frequency and Fermi velocity", "method": {"name": "r²SCAN+rVV10", "program": "The DFT code and BoltzTraP2 26.3.1", "known_error": "In our tests on 28 metals, its plasma frequencies missed the measured ones by 13% in the median and were mostly too high, most of all in the magnets Fe and FeSn, at 1.7 and 2.6 times the measured."}, "notes": ["BoltzTraP2 interpolated the bands from 213 irreducible k-points. The sums over the Fermi surface are at 300 K, without spin–orbit coupling. The plasma frequency is Drude's, unscreened. All electrons are taken to have one mean free path λ, which isn't calculated. Correlations that make electrons heavier are left out.", "These are the figures of the magnetic order that is given, and can change much with that order.", "The remaining notes are on the crystal's structure and ground state.", "r²SCAN+rVV10 can give a metal moments that are too large, or that the real one lacks, and can choose the wrong order."], "caution": "The crystal's structure or ground state is in some doubt; see the notes after the results.", "structure": {"cell": {"a": 6.338, "c": 29.467}, "sites": [["Cs", "3a", 0, 0, 0], ["Cs", "6c", 0, 0, 0.1429], ["Cs", "6c", 0, 0, 0.2807], ["Pt", "3b", 0, 0, 0.5], ["Sb", "6c", 0, 0, 0.4124]], "relaxed_in": "r²SCAN+rVV10", "starting_structure": "a calculated one from the Open Quantum Materials Database"}, "values": {"plasma_frequency_eV": 0.85, "rms_fermi_velocity_1e5_m_per_s": 1.48, "resistivity_times_mean_free_path_1e-16_ohm_m2": 110, "lowest_plasma_frequency_eV": 0.75, "highest_plasma_frequency_eV": 1.01, "resistivity_times_mean_free_path_along_best_axis_1e-16_ohm_m2": 79.7, "resistivity_times_mean_free_path_along_worst_axis_1e-16_ohm_m2": 136, "spin_polarisation_of_current_percent": -94}, "ground_state": {"method": "r²SCAN+rVV10", "program": "dft", "energy_above_hull_meV_per_atom": 15, "magnetic_order": "ferromagnetic", "kind_of_order_is_decided_in_this_method": false}, "notes_on_the_results": {"notes": ["The plasma frequency is 0.75 eV in the ab plane and 1.01 along c, with a root mean square of 0.85.", "The resistivity times λ is 136 × 10⁻¹⁶ Ω m² in the ab plane and 79.7 along c, with a harmonic mean of 110.", "The mean plasma frequency is 0.14 eV for the majority spin and 0.83 eV for the minority spin, which add in squares. In these sums the two spins have 0.02 and 0.51 states per eV and atom, with root-mean-square velocities of 1.25 and 1.49 × 10⁵ m/s. With one relaxation time, the current's spin polarisation is 94%, in favour of the minority spin.", "The remaining notes are on the crystal's structure and ground state.", "The magnetic order is undecided, since the lowest states are too close to rank with confidence.", "Spin–orbit coupling takes the ground state's density of states at the Fermi level from 0.56 to 0.27 per eV per atom. So large a change may come from a sharp peak, and is then unreliable."]}, "run_times": {"this_property": ["r²SCAN+rVV10 single point with band energies, 5 runs (8 atoms, 256 k-points, spin-polarised): from 19 s (bands at 88 k-points) to 48 s (bands at 320 k-points) on 16 vCPUs (Intel Xeon), summing to 2.6 min.", "BoltzTraP2, band interpolation and Boltzmann transport, 3 runs (8 atoms, 4 bands): from 2 s (35 irreducible k-points) to 3 s (213 irreducible k-points) on 4 vCPUs (AMD EPYC), summing to 8 s.", "Together these used 42 vCPU-minutes."]}}